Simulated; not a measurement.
{"formula": "BaZnP", "space_group": "C2/m", "property": "optical response and colour of a metal", "method": {"name": "r²SCAN+rVV10", "program": "dft", "known_error": "In our tests on 21 metals, its reflectance near 633 nm missed the measured one by 4 percentage points in the median, but by 19 to 28 in copper, TiN and AuAl₂, and in an earlier test by 38 in VN."}, "notes": ["The spectrum is that of independent particles, without local fields or spin–orbit coupling. The free electrons' damping isn't calculated, but taken as 0.1 eV. The transitions between bands are smeared by 0.1 eV, and their lifetimes, which would smooth peaks and dips, are left out.", "A reflectance is a flat surface's at normal incidence, and the colour is that of its mirror reflection in daylight. They and ε are means over polarisations. The film is free-standing and has that mean ε, and the sunlight is AM1.5G. The sphere is far smaller than the wavelength, and a value for a range is a mean over photon energy."], "caution": "Some of these results are doubtful; see the notes after them.", "structure": {"cell": {"a": 11.741, "b": 4.158, "c": 6.696, "beta": 91.39}, "sites": [["Ba", "4i", 0.1392, 0, 0.2686], ["Zn", "4i", 0.4192, 0, 0.1256], ["P", "4i", 0.1537, 0, 0.7562]], "relaxed_in": "r²SCAN+rVV10", "starting_structure": "a calculated one from the Alexandria database"}, "values": {"unscreened_plasma_energy_of_free_electrons_eV": null, "polarisation_of_plasmon_and_onset": "none, as they are those of the mean ε", "lowest_plasmon_eV": null, "interband_onset_eV": 0.39, "reflectance_percent": {"450 nm": 36, "550 nm": 34, "633 nm": 33, "650 nm": 32}, "permittivity_at_633_nm": {"ε1": 11, "ε2": 6.2}, "interband_ε2": {"0.5 eV": 1.6, "0.75 eV": 2.7, "1 eV": 3.8, "1.25 eV": 7.0, "1.5 eV": 6.1, "2 eV": 6.4, "3 eV": 11, "5 eV": 8.0}, "colour_CIELAB": {"L*": 65, "a*": -1, "b*": -3, "C*": 3}, "sunlight_absorbed_by_an_opaque_piece_percent": 66, "daylight_through_a_10_nm_film_percent": 44, "width_of_hyperbolic_range_eV": 0.0, "absorption_of_a_small_sphere_in_water_um2_per_um3": {"400 to 700 nm": 8.9, "700 to 1350 nm": 3.2}, "mean_interband_ε2_from_800_to_2500_nm": 4.5}, "ground_state": {"method": "r²SCAN+rVV10", "program": "dft", "energy_above_hull_meV_per_atom": 96, "magnetic_order": "none"}, "notes_on_the_results": {"notes": ["In this method it is a semimetal, whose few free carriers depend on how the Fermi level is smeared. Their plasma energy comes out about 0.9 eV (1.0 at 21° from a, 1.0 along b and 0.6 at 22° from c), which is too rough to count as a value, and the plasmon gets none either.", "Up to 8 eV, the mean ε₂ of the transitions between bands has local peaks of 7.3 at 1.3 eV and 12 at 3.2 eV. It first reaches 1 at 0.39 eV.", "At 633 nm, by axis, ε is 8.5 + 5.2i at 35° from a, 11 + 2.8i at 33° from c and 13 + 11i along b. Depending on the polarisation, the reflectance runs from 29 to 40%, a contrast of 11 points.", "The absorption of a small sphere of it in water has no strong, clear peak between 0.5 and 5 eV, but rises to 49 μm² per μm³ by 5 eV. The sphere's plasmon needs ε₁ near −3.5 and a small ε₂.", "From 3.89 eV to 5.96 eV, ε₁ is negative for one polarisation and positive for another, and that is the widest of several such stretches. But to count as hyperbolic it has to be larger in size than ε₂ in both, and no such range is 0.05 eV wide. Within that stretch it comes nearest at 5.32 eV, where ε is −3.6 + 6.6i along b and 3.2 + 7.1i at 43° from a.", "The remaining notes are on the crystal's structure and ground state.", "The ground state's bands, in r²SCAN+rVV10, touch or overlap only slightly, and that functional can close a real gap."]}, "run_times": {"this_property": ["r²SCAN+rVV10 single point with independent-particle optics (6 atoms, 384 k-points, 83 bands, k·p interpolation between the k-points): 59 s on 4 vCPUs (Intel Xeon)."]}}